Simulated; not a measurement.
{"formula": "SrBi2Ta2O9", "space_group": "Cmc2_1", "property": "point defect", "of": {"defect": "Bi on Sr's site"}, "method": {"name": "r²SCAN supercell at one k-point, searched from several starting structures in PBEsol, corrected for its size, and set against HSE06's band edges, with the energies of the states that are stable or nearly so from a larger supercell of 252 atoms", "program": "VASP 6.6.1, with our DFT code for the band edges and the permittivity, and pydefect 0.10.1 for the correction", "known_error": "This sort of defect wasn't checked systematically, but donors' levels deeper than 0.1 eV were 0.4 eV from measured ones on average, and anion vacancies' 0.6 eV; formation energies were 0.5 eV off for Schottky and Frenkel pairs, nearly all in halides, and a like calculation of neutral oxygen vacancies was 0.8 eV off; those tests had no larger supercell."}, "notes": ["Charges from +3 to +1 were calculated, in a supercell of 112 atoms whose images lie 11.1 Å apart. There, at one mean-value k-point, away from Γ, VASP relaxed 18 defect structures with PBEsol, and then, with r²SCAN, the best at each charge that the defect held. A relaxation stops, often at its first step in the second functional, once it is predicted to gain under 4 meV more in the first or 8 meV in the second, and that gain is counted. One that runs out of steps may have up to 50 meV left. The size correction (after Kumagai and Oba) uses a static permittivity of 66 to 86 by axis."], "caution": "Some of these results are doubtful; see the notes after them.", "structure": {"cell": {"a": 25.136, "b": 5.553, "c": 5.558}, "sites": [["Sr", "4a", 0, 0.2479, 0], ["Bi", "8b", 0.1999, 0.2819, 0.0865], ["Ta", "8b", 0.0833, 0.2521, 0.4971], ["O", "4a", 0, 0.2068, 0.4828], ["O", "8b", 0.0675, 0.491, 0.7453], ["O", "8b", 0.0836, 0.0132, 0.2252], ["O", "8b", 0.1567, 0.317, 0.4772], ["O", "8b", 0.2502, 0.0203, 0.2954]], "relaxed_in": "r²SCAN", "starting_structure": "a measured one from the Crystallography Open Database"}, "values": {"host_band_gap_eV": 3.75, "stable_charges": [1], "further_charges_may_be_stable": true, "transition_levels": [], "formation_energy_with_fermi_level_at_valence_band_top_eV": {"+1": -2.53}, "formation_energy_with_fermi_level_in_mid_gap_eV": -0.65, "growth_for_these_energies": {"favours_the_defect": "most", "chemical_potentials_from_elements_at_0_K_eV": {"Bi": 0.0, "Sr": -5.11}, "in_equilibrium_with": ["elemental Bi", "solid Bi₄Ta₂O₁₁ from the Materials Project", "solid BiTaO₄ from the Materials Project"]}, "opposite_growth": {"chemical_potentials_from_elements_at_0_K_eV": {"Bi": -1.56, "Sr": -5.54}, "in_equilibrium_with": ["O₂ gas at 1000 K and 1 bar", "solid Sr₂Ta₂O₇ from the Materials Project", "solid Bi₂O₃ from the Materials Project"], "adds_to_formation_energy_eV": 1.14}}, "ground_state": {"method": "r²SCAN", "program": "our DFT code", "energy_above_hull_meV_per_atom": 0, "magnetic_order": "none"}, "notes_on_the_results": {"notes": ["Aligned by the mean electrostatic potential, HSE06's valence-band top lies 0.57 eV below r²SCAN's, and its conduction-band bottom 0.24 eV above r²SCAN's, whose gap is 2.93 eV with the supercell's settings. These values leave out spin–orbit coupling, which narrows the ground state's gap by 0.02 eV. Unless it is said below, a deep level stays put while those edges move, so its depth changes by that edge's shift.", "With r²SCAN, VASP also relaxed the states that are stable or nearly so in a larger supercell, of 252 atoms whose images lie 15.1 Å apart, and corrected them likewise. That changed their energies by +0.25 eV at +3 and +0.01 eV at +1. The results include those changes, while the structures and any other state's energy are the first cell's. Counting from the valence-band top, the first cell alone gave (+3/+1) unsettled at 0.79 eV; (+1/0) not settled.", "It isn't known whether the defect can turn negative.", "At a charge of +3, it has 9 O at 2.28 to 3.13 Å, where Sr had 12 O at 2.53 to 3.03 Å. At a charge of +1, it has 9 O at 2.30 to 3.08 Å, where Sr had 12 O at 2.53 to 3.03 Å, and lies 0.3 Å off the site.", "Not every starting structure settled in the search for a distortion that traps an electron at a charge of +3, so a lower state at a charge of +2 may have been missed.", "These further numbers aren't settled. At a charge of +2 the search for a trapped electron found one that is bound by 2.69 eV, but its level reached the gap's other edge, where this method can't follow it. The distortion that traps the electron costs 0.61 eV, so that its light would peak at 0.46 eV. With a calculated band mass of 0.55 free-electron masses, a hydrogen-like model would bind the electron at a charge of +2 by roughly 0.012 eV. With a calculated band mass of 0.55 free-electron masses, a hydrogen-like model would bind the electron at a charge of 0 by under 0.01 eV.", "At a charge of +3, but for the move of the valence-band top to HSE06's, holes are bound hardly more deeply than in the perfect crystal, if at all, and may lie on the host. So that charge isn't counted. Whether a charge more positive than +1 is stable isn't known, since that turns on an energy that this method can't give. No charge more negative than +1 was calculated. The defect may rearrange again to take more carriers, so which of those are stable isn't known.", "These numbers aren't settled, and are only for information. With the Fermi level at the valence-band top, the formation energy came out at −3.86 eV at a charge of +3 and 1.22 eV or less at 0. A bound isn't a run's energy, but that of the next charge with a weakly bound carrier added. Counted from the valence-band top, the runs put the level (+3/+1) at 0.67 eV.", "O₂ is taken as no richer than at 1000 K and 1 bar, and all else is at 0 K. With the Fermi level less than 2.53 eV above the valence-band top its energy is below zero, so it would form until it had pushed the Fermi level back.", "Places off the site weren't searched at a charge of +3, and so small an ion may lie lower at one. Only the nearest neighbours are listed, so longer bonds may be left out. In such a compound of Bi and Ta, HSE06's gap may be too wide as well as too narrow, and the levels' depths err with it. The edges' error also passes into the formation energies of charged states, and of those with a shallow or localised carrier.", "The remaining notes are on the crystal's structure and ground state.", "Without spin–orbit coupling, a wide gap in r²SCAN of an oxide of Bi is typically within about 10% of the measured edge of absorption."]}, "run_times": {"this_property": ["Our DFT code, r²SCAN single point (28 atoms, 36 k-points): 13 s on 4 vCPUs (AMD EPYC).", "Our DFT code, HSE06 single point with band energies (28 atoms, 36 k-points, bands at 3 k-points): 3.7 min on 16 vCPUs (AMD EPYC).", "Our DFT code, r²SCAN single point with band energies (28 atoms, 72 k-points, bands at 4 k-points): 10 s on 16 vCPUs (AMD EPYC).", "Our DFT code, r²SCAN DFPT Γ-point phonons, permittivity and Born charges with their ground state (28 atoms, 48 k-points, further k-points of its own for the field's response): 2.9 min on 16 vCPUs (AMD EPYC).", "pydefect, finite-size charge corrections, 29 runs: 2 to 5 s each on 4 vCPUs, summing to 69 s.", "Its runs, timed or not, include those on the perfect crystal, and any on an element, but not those behind its hull of competing phases."]}}